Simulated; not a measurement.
{"formula": "Sr2Ca3Pt4", "space_group": "P2_1/c", "property": "electric field gradients and quadrupole couplings", "method": {"name": "r²SCAN", "program": "dft", "known_error": "These runs use's own PAW data, which differ from the ground state's."}, "notes": ["The gradients are for atoms at rest. Vzz is the tensor's principal value of largest size. A coupling is the size of eQVzz/h, for the isotope's tabulated quadrupole moment Q (Stone, IAEA, INDC(NDS)-0833, 2021). A site's number counts its element's sites in the structure's order.", "Spin–orbit coupling is left out, which can move the gradients at and beside Pt. In our tests it moved some heavy elements' by next to nothing, and Bi's in Bi₂Se₃ by over half."], "caution": "Some of these results are doubtful; see the notes after them.", "values": {"sites": {"Sr": {"Vzz_1e21_V_per_m2": -1.44, "asymmetry": 0.99, "isotope": "87Sr", "quadrupole_coupling_size_MHz": 10.6, "highest_NQR_line_MHz": 1.62}, "Ca1": {"Vzz_1e21_V_per_m2": 0.59, "asymmetry": 0.79, "isotope": "43Ca", "quadrupole_coupling_size_MHz": 0.584, "highest_NQR_line_MHz": 0.117}, "Ca2": {"Vzz_1e21_V_per_m2": 1.13, "asymmetry": 0.49, "isotope": "43Ca", "quadrupole_coupling_size_MHz": 1.11, "highest_NQR_line_MHz": 0.233}, "Pt1": {"Vzz_1e21_V_per_m2": -17.7, "asymmetry": 0.22, "Vzz_axis": "towards a neighbouring Pt"}, "Pt2": {"Vzz_1e21_V_per_m2": -15.0, "asymmetry": 0.39, "Vzz_axis": "towards a neighbouring Pt"}}}, "structure": {"cell": {"a": 7.897, "b": 7.889, "c": 7.628, "beta": 108.8}, "sites": [["Sr", "4e", 0.307, 0.1755, 0.4307], ["Ca", "2a", 0, 0, 0], ["Ca", "4e", 0.2543, 0.6747, 0.2515], ["Pt", "4e", 0.004, 0.1243, 0.624], ["Pt", "4e", 0.4181, 0.5352, 0.6314]], "relaxed_in": "r²SCAN", "starting_structure": "a calculated one from the Alexandria database"}, "ground_state": {"method": "r²SCAN", "program": "dft", "energy_above_hull_meV_per_atom": 0, "magnetic_order": "none"}, "notes_on_the_results": {"notes": ["By Löwdin's projections in the DFT code, Pt1's d orbitals hold 9.24 electrons, and dxy + dx²−y² − (dxz + dyz)/2 − dz² is +0.05, with z along the axis of Vzz; Pt2's d orbitals hold 9.25 electrons, and dxy + dx²−y² − (dxz + dyz)/2 − dz² is +0.04, with z along the axis of Vzz. These counts move charge from anions to cations, so they compare only between sites with like neighbours, and to about 0.03 electron. A positive imbalance makes Vzz more positive, but uneven p orbitals, which aren't counted, often outweigh it.", "The gradient at Pt1 and Pt2 is what is left of large parts that cancel.", "At Sr, Ca1 and Ca2, a coarser mesh of k-points may change the gradient by up to a quarter, or by 0.04 × 10²¹ V/m² where it is small.", "We haven't compared a gradient at Pt1 and Pt2 with measurement, so the known error doesn't cover it.", "Where the asymmetry is near 1, Vzz's sign and axis say little."]}, "run_times": {"this_property": ["r²SCAN single point with electric field gradients (18 atoms, 392 k-points): 49 s on 16 vCPUs (Intel Xeon).", "r²SCAN single point with electric field gradients on a coarser k-mesh as a check (18 atoms, 192 k-points): 2.5 min on 4 vCPUs (Intel Xeon).", "r²SCAN single point (18 atoms, 192 k-points): 39 s on 16 vCPUs (AMD EPYC).", "Together these used 33 vCPU-minutes."]}}